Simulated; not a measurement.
{"material": "amorphous Sc₀.₆Zr₀.₄O₁.₇ on monolayer MoS₂", "family": "amorphous insulators on monolayer channels", "design": {"channel": "MoS2", "host": "Sc", "guest": "Zr", "share": 0.4, "nitrogen": 0}, "what": "one cell of amorphous Sc₀.₆Zr₀.₄O₁.₇", "formula": "Sc24Zr16O68", "method": "Quenched from the melt with the learned potential PET-MAD, which also gave the vibrations, and relaxed with its cell in r²SCAN (our DFT code). The gap with vibrations is from one snapshot, so its difference from the gap at rest is noisy. A gap is at Γ. It passes over one filled level for every 20 anions, and up to as many empty ones that are spread over fewer than ten atoms. The optical permittivity is from r²SCAN in VASP.", "check_against_measurements": {"summary": "This method failed its check, against 20 barriers for holes by photoemission on MoS₂ and WS₂ of one or more layers. A change of insulator was 1.31 eV off (root mean square), where 0.5 was allowed and predicting no change gives 1.28. The values were 1.0 eV off, and the worst, one each of TiO₂ and ZnO, 2.5 eV. Three changes of channel on silica were 0.95 eV off, against 0.57. Six conduction edges by internal photoemission were from 0.4 eV too low to 1.4 eV too high. These figures are from before hydrogen was tethered to the anions in the melt. The channel's gap, which the barrier for electrons subtracts, is unchecked, as are the density, the permittivity and the bonds.", "properties": {}}, "caveats": ["By our own rule, a cell is partly crystallised if its cations' strongest Bragg peak is over half a perfect crystal's. Glassy ones have 0.15 to 0.4 of it, and some lie between.", "The hybrid's gaps of these glasses can miss those of real films by about 2 eV either way. Silica's is 9.9 eV against a measured 8.9 (Afanas'ev and Stesmans, 2000)."], "quench_ps": 13.8, "partly_crystallised": false, "density_g_cm3": 4.401, "optical_permittivity_zz": 4.314, "gap_ev": {"r2scan": 4.311, "hse06": 5.419, "dielectric_dependent_pbe0": 6.01, "dielectric_dependent_pbe0_with_vibrations": 5.624}, "cations": {"Sc": {"anions_around": 6.042, "median_bond_angstrom": 2.113}, "Zr": {"anions_around": 6.562, "median_bond_angstrom": 2.129}}, "largest_force_left_ev_angstrom": 0.038, "structure_from_learned_potential": {"lattice_angstrom": [[11.11, 0.0, 0.0], [0.0, 11.11, 0.0], [0.0, 0.0, 11.11]], "sites_fractional": [["O", 0.9265, 0.3103, 0.2644], ["Sc", 0.787, 0.0275, 0.1083], ["O", 0.3198, 0.2665, 0.5937], ["O", 0.8447, 0.1664, 0.013], ["Sc", 0.8771, 0.5506, 0.0475], ["Sc", 0.4165, 0.3918, 0.9232], ["O", 0.5775, 0.6934, 0.8915], ["O", 0.4533, 0.0995, 0.3703], ["Sc", 0.6719, 0.0674, 0.7128], ["O", 0.7385, 0.1678, 0.2606], ["O", 0.8446, 0.8852, 0.0241], ["Zr", 0.8182, 0.0527, 0.3875], ["Sc", 0.4752, 0.2398, 0.4787], ["O", 0.4924, 0.2344, 0.8952], ["O", 0.3541, 0.7308, 0.7142], ["O", 0.8315, 0.4494, 0.4294], ["Sc", 0.7591, 0.7723, 0.9103], ["Sc", 0.5792, 0.5851, 0.066], ["O", 0.6001, 0.4411, 0.9385], ["O", 0.9904, 0.0141, 0.4551], ["O", 0.0344, 0.232, 0.6734], ["O", 0.4235, 0.5175, 0.7956], ["O", 0.6152, 0.0796, 0.0396], ["O", 0.6249, 0.5039, 0.2222], ["O", 0.5025, 0.0228, 0.7994], ["Sc", 0.6051, 0.5515, 0.7863], ["Zr", 0.9232, 0.8938, 0.6202], ["O", 0.3463, 0.1416, 0.1201], ["O", 0.747, 0.7394, 0.3491], ["O", 0.2628, 0.6609, 0.0008], ["O", 0.1741, 0.5879, 0.246], ["O", 0.2875, 0.1124, 0.8726], ["O", 0.17, 0.9107, 0.0554], ["Sc", 0.368, 0.935, 0.3779], ["Zr", 0.6741, 0.265, 0.9805], ["Zr", 0.2114, 0.5058, 0.0853], ["O", 0.922, 0.4383, 0.6861], ["O", 0.9076, 0.9701, 0.2368], ["O", 0.1969, 0.479, 0.6785], ["O", 0.9776, 0.7069, 0.0546], ["Zr", 0.0364, 0.4525, 0.2905], ["O", 0.1662, 0.7838, 0.8195], ["Sc", 0.9222, 0.6155, 0.7347], ["Zr", 0.2451, 0.6018, 0.8138], ["O", 0.394, 0.4594, 0.0947], ["O", 0.2928, 0.0252, 0.6147], ["O", 0.0794, 0.7696, 0.5729], ["O", 0.2354, 0.8373, 0.2777], ["Zr", 0.0377, 0.8361, 0.9398], ["Sc", 0.1348, 0.1171, 0.5578], ["O", 0.3461, 0.3288, 0.3613], ["Zr", 0.2109, 0.8624, 0.659], ["Sc", 0.5608, 0.1006, 0.2249], ["Sc", 0.0803, 0.9613, 0.287], ["O", 0.0266, 0.4565, 0.0781], ["O", 0.2115, 0.0623, 0.3784], ["Sc", 0.6728, 0.7822, 0.5207], ["Zr", 0.1626, 0.7011, 0.401], ["O", 0.5687, 0.2792, 0.1507], ["Sc", 0.874, 0.7749, 0.193], ["O", 0.7941, 0.3816, 0.0787], ["O", 0.0581, 0.5666, 0.8415], ["Zr", 0.9275, 0.3307, 0.5403], ["Zr", 0.4385, 0.0701, 0.9724], ["O", 0.8193, 0.1988, 0.4968], ["O", 0.4466, 0.9254, 0.2067], ["O", 0.7583, 0.9421, 0.5206], ["Zr", 0.3256, 0.8102, 0.1074], ["Sc", 0.2387, 0.4103, 0.5184], ["O", 0.5907, 0.6205, 0.6131], ["O", 0.2344, 0.4298, 0.9131], ["Sc", 0.3887, 0.1434, 0.7135], ["O", 0.3112, 0.5744, 0.4685], ["O", 0.0064, 0.7765, 0.3321], ["O", 0.8522, 0.0313, 0.7108], ["Sc", 0.8771, 0.6304, 0.4183], ["Sc", 0.9703, 0.2761, 0.0908], ["Zr", 0.5068, 0.8391, 0.7948], ["Sc", 0.4793, 0.4009, 0.2494], ["Sc", 0.5929, 0.7931, 0.2461], ["Sc", 0.1527, 0.0921, 0.9916], ["O", 0.8973, 0.5715, 0.2378], ["O", 0.0959, 0.1275, 0.1674], ["O", 0.0514, 0.5544, 0.4457], ["O", 0.4091, 0.8861, 0.9596], ["Sc", 0.0817, 0.3847, 0.791], ["O", 0.0521, 0.2519, 0.9237], ["O", 0.6815, 0.8851, 0.7968], ["Zr", 0.2493, 0.2001, 0.2604], ["O", 0.5251, 0.851, 0.6146], ["O", 0.8383, 0.714, 0.5818], ["O", 0.0923, 0.3153, 0.4484], ["O", 0.9193, 0.7967, 0.7944], ["Sc", 0.922, 0.1466, 0.8278], ["O", 0.019, 0.014, 0.9075], ["O", 0.725, 0.6936, 0.0929], ["O", 0.5474, 0.1636, 0.6202], ["O", 0.5924, 0.3355, 0.3855], ["Zr", 0.4313, 0.6849, 0.5478], ["O", 0.5107, 0.774, 0.404], ["O", 0.1718, 0.3515, 0.199], ["Zr", 0.7422, 0.3624, 0.2773], ["O", 0.7359, 0.2076, 0.816], ["O", 0.0775, 0.9842, 0.6695], ["O", 0.6785, 0.9557, 0.2539], ["O", 0.292, 0.81, 0.4962], ["O", 0.7939, 0.5925, 0.8604], ["O", 0.4682, 0.6985, 0.1468]]}, "structure_after_r2scan": {"lattice_angstrom": [[11.161, 0.016, 0.043], [0.016, 11.232, -0.021], [0.043, -0.021, 10.915]], "sites_fractional": [["O", 0.9276, 0.3158, 0.2697], ["Sc", 0.7904, 0.0306, 0.1066], ["O", 0.343, 0.2786, 0.6075], ["O", 0.8453, 0.1716, 0.0135], ["Sc", 0.8801, 0.5517, 0.0482], ["Sc", 0.418, 0.3908, 0.9168], ["O", 0.5762, 0.6928, 0.8924], ["O", 0.4417, 0.1059, 0.3628], ["Sc", 0.6762, 0.0575, 0.7047], ["O", 0.7409, 0.1681, 0.2635], ["O", 0.8392, 0.8855, 0.0224], ["Zr", 0.8207, 0.0506, 0.3901], ["Sc", 0.4784, 0.2402, 0.4799], ["O", 0.4917, 0.2315, 0.8952], ["O", 0.3527, 0.7304, 0.716], ["O", 0.8177, 0.4457, 0.4379], ["Sc", 0.758, 0.7697, 0.9077], ["Sc", 0.5797, 0.5843, 0.0662], ["O", 0.6004, 0.4393, 0.9333], ["O", 0.9837, 0.0054, 0.4694], ["O", 0.0336, 0.2286, 0.6709], ["O", 0.4244, 0.5199, 0.7929], ["O", 0.6175, 0.0795, 0.0403], ["O", 0.6241, 0.5024, 0.2235], ["O", 0.513, 0.0186, 0.8008], ["Sc", 0.6046, 0.5536, 0.7833], ["Zr", 0.9217, 0.8901, 0.6229], ["O", 0.3394, 0.1433, 0.1142], ["O", 0.7463, 0.7456, 0.3517], ["O", 0.265, 0.6584, 0.0041], ["O", 0.172, 0.588, 0.2479], ["O", 0.2918, 0.101, 0.867], ["O", 0.1626, 0.9143, 0.0713], ["Sc", 0.3661, 0.9373, 0.3796], ["Zr", 0.674, 0.2655, 0.9763], ["Zr", 0.2157, 0.5018, 0.0875], ["O", 0.9256, 0.4372, 0.6893], ["O", 0.912, 0.975, 0.2353], ["O", 0.1965, 0.4795, 0.6791], ["O", 0.9728, 0.7097, 0.0552], ["Zr", 0.0385, 0.4574, 0.2921], ["O", 0.1663, 0.7846, 0.8272], ["Sc", 0.9254, 0.6151, 0.7335], ["Zr", 0.2446, 0.603, 0.8151], ["O", 0.3988, 0.4604, 0.0926], ["O", 0.2868, 0.026, 0.6062], ["O", 0.0788, 0.7676, 0.5797], ["O", 0.2457, 0.8329, 0.2768], ["Zr", 0.0332, 0.8407, 0.9428], ["Sc", 0.1186, 0.101, 0.5575], ["O", 0.3479, 0.3283, 0.3636], ["Zr", 0.2109, 0.8617, 0.6629], ["Sc", 0.5658, 0.1, 0.2273], ["Sc", 0.0923, 0.9561, 0.2555], ["O", 0.0284, 0.4575, 0.0814], ["O", 0.2039, 0.057, 0.3703], ["Sc", 0.6675, 0.7898, 0.528], ["Zr", 0.1552, 0.7044, 0.4015], ["O", 0.5722, 0.2777, 0.1514], ["Sc", 0.8713, 0.7791, 0.1974], ["O", 0.7949, 0.3842, 0.0768], ["O", 0.0585, 0.5661, 0.8444], ["Zr", 0.93, 0.3319, 0.5395], ["Zr", 0.4417, 0.0676, 0.973], ["O", 0.8276, 0.196, 0.5001], ["O", 0.4504, 0.9294, 0.2026], ["O", 0.7521, 0.9484, 0.5287], ["Zr", 0.3292, 0.807, 0.1061], ["Sc", 0.2501, 0.4082, 0.521], ["O", 0.5875, 0.6309, 0.613], ["O", 0.236, 0.4293, 0.9129], ["Sc", 0.3924, 0.1339, 0.7083], ["O", 0.3085, 0.5749, 0.4677], ["O", 0.0155, 0.7862, 0.3192], ["O", 0.8542, 0.0236, 0.7226], ["Sc", 0.8587, 0.6192, 0.4216], ["Sc", 0.9725, 0.2779, 0.0924], ["Zr", 0.5052, 0.8358, 0.7913], ["Sc", 0.4809, 0.399, 0.2492], ["Sc", 0.595, 0.7969, 0.2423], ["Sc", 0.1559, 0.0976, 0.9891], ["O", 0.8922, 0.5715, 0.2403], ["O", 0.0952, 0.136, 0.1642], ["O", 0.0353, 0.5652, 0.446], ["O", 0.4063, 0.8857, 0.9554], ["Sc", 0.083, 0.3863, 0.7916], ["O", 0.0561, 0.2518, 0.9234], ["O", 0.6825, 0.8657, 0.7723], ["Zr", 0.2505, 0.2001, 0.2622], ["O", 0.5096, 0.8581, 0.6078], ["O", 0.8361, 0.716, 0.5834], ["O", 0.0966, 0.3294, 0.449], ["O", 0.9207, 0.7927, 0.7986], ["Sc", 0.9214, 0.1472, 0.8285], ["O", 0.0174, 0.0176, 0.9164], ["O", 0.7211, 0.6968, 0.0958], ["O", 0.5515, 0.1461, 0.6096], ["O", 0.5931, 0.3359, 0.3874], ["Zr", 0.427, 0.6878, 0.5416], ["O", 0.5105, 0.7751, 0.4006], ["O", 0.1767, 0.3536, 0.2012], ["Zr", 0.742, 0.3615, 0.276], ["O", 0.7354, 0.2044, 0.8118], ["O", 0.0763, 0.9784, 0.6814], ["O", 0.6827, 0.9578, 0.2563], ["O", 0.288, 0.8098, 0.4964], ["O", 0.7941, 0.5933, 0.8603], ["O", 0.4698, 0.6999, 0.147]]}, "run_times": ["r²SCAN and HSE06 on the channel in our DFT code, 2 runs (3 to 12 atoms): 8 to 30 s each on 16 vCPUs (AMD EPYC, Intel Xeon).", "melt, quench and vibrations of the glass with PET-MAD, 6 runs (108 atoms): 1,836 to 2,384 s each on 4 vCPUs (AMD EPYC).", "r²SCAN relaxation of the glass in our DFT code, 6 runs (108 atoms): 117 to 609 s each on 16 vCPUs (AMD EPYC, Intel Xeon).", "levels of the glass in our DFT code, once with HSE06 and twice with dielectric-dependent PBE0, 6 runs (108 atoms): 247 to 283 s each on 16 vCPUs (AMD EPYC).", "melt and quench of the film with PET-MAD, 16 runs (128 atoms): 1,323 to 2,330 s each on 4 vCPUs (AMD EPYC).", "relaxation of the sheet on the film with PET-MAD and D3, 16 runs (164 atoms): 304 to 668 s each on 4 vCPUs (AMD EPYC).", "r²SCAN+rVV10 relaxation of the stack in our DFT code, 16 runs (164 atoms): 57 to 151 s each on 16 vCPUs (AMD EPYC, Intel Xeon)."]}